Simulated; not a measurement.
{"formula": "HfZr5Zn6", "space_group": "Cmmm", "property": "electric field gradients and quadrupole couplings", "method": {"name": "r²SCAN", "program": "dft", "known_error": "In our tests on 74 crystals, 83 quadrupole couplings of various elements lay typically 10% from the measured ones, and within 25% four times in five, though small ones can be far off."}, "notes": ["The gradients are for atoms at rest. Vzz is the tensor's principal value of largest size. A coupling is the size of eQVzz/h, for the isotope's tabulated quadrupole moment Q (Stone, IAEA, INDC(NDS)-0833, 2021). A site's number counts its element's sites in the structure's order.", "Spin–orbit coupling is left out, which can move the gradients at and beside Hf. In our tests it moved some heavy elements' by next to nothing, and Bi's in Bi₂Se₃ by over half."], "caution": "Some of these results are doubtful; see the notes after them.", "values": {"sites": {"Hf": {"Vzz_1e21_V_per_m2": -1.37, "asymmetry": 0.19, "isotope": "177Hf", "quadrupole_coupling_size_MHz": 112, "highest_NQR_line_MHz": 23.8}, "Zr1": {"Vzz_1e21_V_per_m2": -0.52, "asymmetry": 0.83, "isotope": "91Zr", "quadrupole_coupling_size_MHz": 2.21, "highest_NQR_line_MHz": 0.599}, "Zr2": {"Vzz_1e21_V_per_m2": -0.39, "asymmetry": 0.7, "isotope": "91Zr", "quadrupole_coupling_size_MHz": 1.65, "highest_NQR_line_MHz": 0.458}, "Zr3": {"Vzz_1e21_V_per_m2": 0.19, "asymmetry": 0.3, "isotope": "91Zr", "quadrupole_coupling_size_MHz": 0.803, "highest_NQR_line_MHz": 0.237}, "Zn1": {"Vzz_1e21_V_per_m2": -0.05, "asymmetry": 0.67, "Vzz_axis": "along b", "isotope": "67Zn", "quadrupole_coupling_size_MHz": 0.136, "highest_NQR_line_MHz": 0.038}, "Zn2": {"Vzz_1e21_V_per_m2": -0.18, "asymmetry": 0.98, "isotope": "67Zn", "quadrupole_coupling_size_MHz": 0.537, "highest_NQR_line_MHz": 0.143}}}, "structure": {"cell": {"a": 4.688, "b": 14.06, "c": 6.636}, "sites": [["Hf", "2a", 0, 0, 0], ["Zr", "2d", 0, 0, 0.5], ["Zr", "4i", 0, 0.3339, 0], ["Zr", "4j", 0, 0.332, 0.5], ["Zn", "4l", 0, 0.5, 0.2485], ["Zn", "8n", 0, 0.1653, 0.247]], "relaxed_in": "r²SCAN", "starting_structure": "a calculated one from the Alexandria database"}, "ground_state": {"method": "r²SCAN", "program": "dft", "energy_above_hull_meV_per_atom": 6, "magnetic_order": "none"}, "notes_on_the_results": {"notes": ["At Zn1, a coarser mesh of k-points changes the gradient by 33%.", "At Zn2, a coarser mesh of k-points changes the gradient by 7%.", "At Hf, Zr1, Zr2 and Zr3, a coarser mesh of k-points may change the gradient by up to a quarter, or by 0.04 × 10²¹ V/m² where it is small.", "Where the asymmetry is near 1, Vzz's sign and axis say little."]}, "run_times": {"this_property": ["r²SCAN single point with electric field gradients, 2 runs (12 atoms): 17 s (432 k-points) and 35 s (900 k-points) on 16 vCPUs."]}}